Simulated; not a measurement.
{"formula": "Y6ZnS4", "space_group": "Cmcm", "property": "orbital make-up of the electronic states", "method": {"name": "r²SCAN, with Löwdin's projections of the states", "program": "our DFT code", "known_error": "In our tests on 61 crystals, our DFT code and VASP agreed within 0.05 eV on a centre and 1 point on a share nine times in ten, but another choice of orbitals often changes a share by 10 to 60% of itself, and typically moves a centre by 0.1 eV, or by 0.3 for an early metal's d and 0.7 for a metal's p."}, "notes": ["Our DFT code projects the states on free atoms' orbitals, made orthogonal by Löwdin's method, and our own script averages over energy, so counts and shares are approximate.", "A shell's centre is the mean energy of the middle 80% of its filled states, over all its element's atoms, and its marks are the means around their 10% and 90% points. Its count includes its share of the bonds, so a formally empty shell has one too.", "In our tests against measurement (in arXiv:1505.05245 and arXiv:2007.11150), r²SCAN put the d states of Zn and Cd 1.6 to 3.2 eV too high.", "Energies are from the Fermi level, and states are counted down to −17 eV. A shell may have gaps between its marks, so its centre is a mean and needn't be a level. Weight in a distant band can pull a mark far out, and the centre too.", "Densities of states are of both spins, and are converged to about 5%, except beside narrow peaks and in dips. Those at the Fermi level are averaged over about 0.1 eV, so beside a steep edge they take in its tail.", "The rest of the states lies in shells that aren't named, such as most elements' outer s, or in no orbital, as between the atoms. Most metals' empty p shells aren't projected on, so their neighbours' counts and shares take in part of that weight.", "The d shell of Y is wide enough to take in part of the neighbours' states, so its weight in the filled states and at the Fermi level can be too high."], "values": {"filled_shells": {"Y 4d": {"electrons_per_atom": 2.2, "centre_eV": -2.86, "lower_mark_eV": null, "upper_mark_eV": -0.3}, "Zn 3d": {"electrons_per_atom": 9.9, "centre_eV": -7.07, "lower_mark_eV": -7.1, "upper_mark_eV": -7.0}, "S 3p": {"electrons_per_atom": 4.6, "centre_eV": -5.4, "lower_mark_eV": -6.4, "upper_mark_eV": -4.6}}, "states_at_the_fermi_level_per_eV_per_atom": 0.56, "mean_states_per_eV_per_atom_in_ranges_from_the_fermi_level": {"−1.5 to 0 eV": 0.55, "−0.3 to 0 eV": 0.47, "0 to 0.3 eV": 0.54, "0 to 1.5 eV": 0.57}, "shares_at_the_fermi_level_percent": {"Y 4d": 84, "S 3p": 4, "the rest": 12}, "states_at_the_fermi_level_per_eV_per_atom_of_its_element": {"Y 4d": 0.86, "Zn 3d": 0.018, "S 3p": 0.069}}, "structure": {"cell": {"a": 3.911, "b": 12.909, "c": 20.039}, "sites": [["Y", "4a", 0, 0, 0], ["Y", "4c", 0, 0.1654, 0.25], ["Y", "8f", 0, 0.2726, 0.5863], ["Y", "8f", 0, 0.4543, 0.1627], ["Zn", "4c", 0, 0.8387, 0.25], ["S", "8f", 0, 0.0905, 0.1225], ["S", "8f", 0, 0.3617, 0.0396]], "relaxed_in": "r²SCAN", "starting_structure": "a calculated one from the Alexandria database"}, "ground_state": {"method": "r²SCAN", "program": "our DFT code", "energy_above_hull_meV_per_atom": 0, "magnetic_order": "none"}, "notes_on_the_results": {"notes": ["Part of Y 4d lies far down, among the s bands, which pull its lower mark down to −9.1 eV, so that isn't given as a value.", "Within 1.5 eV of the Fermi level the density of states, per eV and atom and averaged over about 0.1 eV, is highest (0.89) at −1.35 eV. It stays above half of that from −1.58 to −1.02 eV, which reaches beyond those 1.5 eV. Within 1.5 eV of the Fermi level it is lowest (0.36) at −0.90 eV."]}, "run_times": {"this_property": ["Our DFT code, r²SCAN single point with density of states (22 atoms, 300 k-points, 1,296-point k-mesh for the density of states): 2.2 min on 16 vCPUs (AMD EPYC)."]}}